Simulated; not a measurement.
{"formula": "C13H13N3O", "space_group": "Pc", "property": "Bader charges", "method": {"name": "r²SCAN+rVV10, with Bader's analysis of the density", "program": "our DFT code", "known_error": "In our tests on over 100 crystals, our DFT code's and VASP's mean charges of an element differed by 0.01 e in the median, and by about 0.3 e at most, in perchlorates, where our DFT code's match a calculation with all the electrons."}, "notes": ["Sites are numbered by element in the order of the structure's list, and are given only where an element's atoms differ by 0.05 e or more.", "A Bader charge is not an oxidation state: in a salt it's usually smaller, and in an alloy it also counts how the atoms share the space.", "Our own script averages the atoms' charges, and gives any maximum of the density on a bond between two like atoms of a non-metal or metalloid to those atoms.", "The remaining notes are on the crystal's structure and ground state.", "In a crystal of molecules, the gap in r²SCAN+rVV10 was typically 35 to 45% narrower than by G₀W₀ in our tests."], "values": {"mean_charges_e": {"C": 0.29, "H": 0.12, "O": -1.26, "N": -1.34}, "charges_of_unlike_sites_e": {"C1": 0.43, "C2": 0.0, "C3": -0.04, "C4": -0.02, "C5": -0.04, "C6": -0.03, "C7": 0.55, "C8": -0.01, "C9": 0.39, "C10": -0.04, "C11": 2.0, "C12": -0.02, "C13": 0.56, "H1": 0.09, "H2": 0.05, "H3": 0.12, "H4": 0.06, "H5": 0.06, "H6": 0.03, "H7": 0.03, "H8": 0.46, "H9": 0.1, "H10": 0.02, "H11": 0.01, "H12": 0.03, "H13": 0.48}, "mean_basin_volumes_Å3": {"C": 9.9, "H": 6.2, "O": 17.7, "N": 14.2}}, "structure": {"cell": {"a": 6.465, "b": 7.986, "c": 12.309, "beta": 120.84}, "sites": [["C", "2a", 0, 0.0177, 0], ["C", "2a", 0.007, 0.476, 0.5282], ["C", "2a", 0.0101, 0.4129, 0.4233], ["C", "2a", 0.209, 0.3302, 0.4342], ["C", "2a", 0.2123, 0.4518, 0.6469], ["C", "2a", 0.2258, 0.9121, 0.5829], ["C", "2a", 0.2522, 0.1725, 0.9043], ["C", "2a", 0.3527, 0.1651, 0.0346], ["C", "2a", 0.4132, 0.3065, 0.554], ["C", "2a", 0.4118, 0.3683, 0.66], ["C", "2a", 0.6681, 0.1489, 0.4914], ["C", "2a", 0.7917, 0.433, 0.0141], ["C", "2a", 0.9101, 0.0334, 0.8699], ["H", "2a", 0.2055, 0.2796, 0.3519], ["H", "2a", 0.2163, 0.5013, 0.2308], ["H", "2a", 0.2999, 0.0822, 0.1844], ["H", "2a", 0.3454, 0.2312, 0.8621], ["H", "2a", 0.5274, 0.2205, 0.0975], ["H", "2a", 0.5688, 0.3485, 0.7533], ["H", "2a", 0.6238, 0.4929, 0.9436], ["H", "2a", 0.7517, 0.2077, 0.6693], ["H", "2a", 0.7351, 0.0167, 0.302], ["H", "2a", 0.7876, 0.3031, 0.9848], ["H", "2a", 0.7945, 0.4307, 0.1035], ["H", "2a", 0.8503, 0.426, 0.33], ["H", "2a", 0.9674, 0.0614, 0.6496], ["O", "2a", 0.5409, 0.1615, 0.3762], ["N", "2a", 0.0347, 0.1089, 0.8244], ["N", "2a", 0.6196, 0.2211, 0.5768], ["N", "2a", 0.8799, 0.0587, 0.5527]], "relaxed_in": "r²SCAN+rVV10", "starting_structure": "a measured one from the Crystallography Open Database"}, "ground_state": {"method": "r²SCAN+rVV10", "program": "our DFT code", "energy_above_hull_meV_per_atom": 159, "magnetic_order": "none"}, "notes_on_the_results": {"notes": ["The remaining notes are on the crystal's structure and ground state.", "Its volume ends 6% smaller than in the measured structure from which it began. The calculation leaves out thermal and zero-point expansion."]}, "run_times": {"this_property": ["Our DFT code, r²SCAN+rVV10 single point with Bader charges (60 atoms, 72 k-points): 34 s on 16 vCPUs (AMD EPYC)."]}}